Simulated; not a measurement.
{"property": "capture of carriers at a defect's level", "host": "β-Ga₂O₃", "formula": "Ga2O3", "space_group": "C2/m", "defect": "a vacancy of O next to an interstitial H", "symbol": "v_O–H_i", "level": "(+2/+1)", "lies_on": "site 1 of O's 3 kinds (3 Ga at a mean 1.91 Å in the crystal)", "method": "Every value is calculated by DFT, and not measured, in our plane-wave PAW DFT code. Each is under its method's name: the screened hybrid HSE06; DD-r²SCAN, which is r²SCAN with a share of 1/ε∞ = 0.265 of unscreened exact exchange; the middle-range hybrid HISS; or plain r²SCAN, whose gap is too narrow. The cell has 170 sites, on r²SCAN's lattice, with one mean-value k-point and smooth cutoffs centred on 510 eV (HSE06 and HISS) and 540 eV (DD-r²SCAN and r²SCAN). Each charge's start came from a search of many sites, shapes and spins in r²SCAN and HSE06, on an earlier build. HSE06 relaxed those starts. To find two states that a downhill path joins, one charge's structure is then given the other charge and relaxed. Each method relaxed both states at those spins, and followed each along the line through the minima, with closed shells kept unpolarised. Lower electronic states were searched for at both minima's structures, and not at the other points. The points take a looser SCF tolerance than the default, which moved a test's energy by under 0.2 meV. Where the carrier leaves its orbital on the defect, the difference of the two curves is extended as a straight line. Levels have Kumagai and Oba's correction (Phys. Rev. B 89, 195205), and count from that method's own band edges. The ions beyond the cell are added, as a second vibration that a point charge displaces, to the relaxation energies, Huang–Rhys factors, light, barriers and cross-sections. Cross-sections follow Alkauskas, Yan and Van de Walle (Phys. Rev. B 90, 075202), on each method's anharmonic curves. All take HSE06's electron–phonon coupling with the bands within 26 meV of the edge, uncorrected for the cell's charge, and a point charge's Sommerfeld factor at HSE06's harmonic mean mass. That analysis is by our own code. There is no spin–orbit coupling, dispersion term, vibrational entropy or narrowing of the gap by vibrations.", "lab_check": {"result": "This kind missed most of the marks that were set before it was compared with measurements. Only its levels passed. The figures are HSE06's, mostly for Si, Ge and GaN, and no gate oxide or silicon nitride was checked.", "levels": "Passed in HSE06 and DD-r²SCAN, and missed in the other two. 55 of 57 were found, and missed by 0.13 eV on average (10% of the gap), and by up to 0.67. DD-r²SCAN's missed by 0.13, HISS's by 0.18 and r²SCAN's by 0.28. Differences within a host missed by 0.14 eV, which is 90% of their mean size, though those over 0.2 eV had the right sign in 93% of pairs. The only three in oxides (Ga₂O₃ and ZnO) were all about 0.4 eV too shallow (34 to 71% of their depth). HSE06's gaps of GaN and AlN are 8% too narrow, and the other hybrids' 5 to 16% too wide. Oxides' gaps may be further off.", "relaxation_energies": "Missed. 20 were too large by 0.17 eV on average (53% of the measured mean), as an offset and not a factor, and the other hybrids' were larger still. In GaN about 0.07 eV of that comes from how the measured ones are defined. Changes within a host were good to 28%, and those over 0.1 eV had the right sign in 96% of pairs. Ten phonon energies were 37% too low, largely as they leave out the ions beyond the cell.", "light": "Missed. All 16 energies were too low, by 0.45 eV on average (17%; DD-r²SCAN's missed by 12% and HISS's by 11%) and by up to 1.3 in ZnO, though changes over 0.2 eV within a host all had the right sign. Ten widths in GaN were within 11% on average, but their order was unreliable.", "cross_sections": "Missed badly. 30 of 44 got a value. The 16 that release under three times their relaxation energy were off by a median factor of 10, and by up to 10⁵. The other 14 were off by a median factor of about 6,000, and by up to 10¹⁰ or more, nearly all too low, as were all 7 at attractive centres.", "barriers": "Missed. The cross-sections' own had a value for only 11, which missed by 0.02 eV on average, or as much as their size. Of the 16 classical barriers on the curves, 8 were under 0.1 eV, and the rest were 0.12 to 2.3 eV. So a high barrier or a small cross-section here doesn't show that the real capture is slow."}, "known_error": "A random sample, of 69 levels of 25 defects, was repeated in HSE06 in a cell about twice as large, at one k-point. In gaps over 2 eV the levels moved by 0.3% of the gap on average, the relaxation energies by 1.5% of their mean and the barriers by 5% of theirs. In narrower gaps those were 1.3%, 7% and 27%, the last mostly in a few cases. Cross-sections typically moved under twofold, but at worst by over 10⁵ (in Ge). By the later, fuller set of those repeats, about one in nine distances between the minima, and one in seven Huang–Rhys factors, moved by 10% or more. Searching 26 crossings in all coordinates changed their barriers by about 20% of their mean, and lowered 5 by over 0.1 eV. In a small cell, VASP's HSE06 repeated 172 sums of the two relaxation energies to 0.3% of their mean in the wider gaps, and to 0.5% in the narrower. In one more it ended in another electronic state, and was 55% higher. A barrier that rests on an extended curve is rough. Searching 61 defects again, with three times the random moves, found a lower state at 7 of their 183 stable charges (4%).", "definitions": "Q is the mass-weighted distance along the straight line from the higher charge's minimum (x = 0) to the lower's (x = 1). A charge's relaxation energy is its energy at the other's structure above its own minimum. Its phonon energy is from the cell's curvature along Q about that minimum, and its Huang–Rhys factor counts the phonons in its relaxation. A barrier on the curves is the least classical energy at which the two states meet, with the carrier at its band's edge. Tunnelling or a crossing off the line can make a real activation energy far lower, and a repulsive centre's field adds to it. Marcus's is (released − λ)²/4λ, for the mean relaxation energy λ, where the two are within twofold. A capture is inverted if it releases more than the final charge's relaxation energy. Light's energies are vertical ones, between the level and that band's edge. They're given where they lie in the gap and both charges keep the carrier on the defect, and don't show that it glows. A width is at half height, for a Gaussian. It takes one vibration along the line for all those in the cell, and so is narrower than they would give wherever soft and stiff ones both take part. A cross-section is for direct capture by many phonons alone, into one final structure, and is the coefficient over √(3kT/m), with the density-of-states mass. It leaves out capture through excited or hydrogen-like states, other vibrations, Auger capture and light, so a real one can be far larger. The carrier is taken to be in its band, though many oxides trap holes by themselves. A host's atom between the sites, with an empty site beside it, has sometimes just swung aside by about 1 Å, with its bonds whole. A small v is a vacancy.", "notes_with_values_in_HSE06_unless_they_name_another_method": ["In this host HSE06 traps a hole with no defect, about 0.24 eV from its band's edge. So a defect binds one only by as much as its level is deeper than that.", "Some of these results are doubtful; see the notes after them."], "band_gap_eV": {"HSE06": 4.21, "DD-r²SCAN": 5.54, "HISS": 5.39, "r²SCAN": 3.02}, "level_above_valence_band_eV": {"HSE06": 2.17, "DD-r²SCAN": 3.02, "HISS": 2.95, "r²SCAN": 1.3}, "distance_between_the_minima_u½Å": {"HSE06": 3.71, "DD-r²SCAN": 3.72, "HISS": 3.78, "r²SCAN": 3.64}, "longest_move_of_an_atom_Å": {"HSE06": 0.32, "DD-r²SCAN": 0.32, "HISS": 0.33, "r²SCAN": 0.31}, "part_of_each_relaxation_energy_from_ions_beyond_the_cell_eV": 0.3, "states": [{"charge": 2, "net_spin_μB": 1, "structure_in_HSE06": "One H lies between the sites, with 1 O at 1.05 Å. A 3-fold site of O is empty, 3.77 Å from the H.", "relaxation_energy_eV": {"HSE06": 1.31, "DD-r²SCAN": 1.39, "HISS": 1.46, "r²SCAN": 1.18}, "phonon_energy_meV": {"HSE06": 25, "DD-r²SCAN": 26, "HISS": 26, "r²SCAN": 24}, "Huang_Rhys_factor": {"HSE06": 44.0, "DD-r²SCAN": 46.0, "HISS": 48.0, "r²SCAN": 41.0}}, {"charge": 1, "net_spin_μB": 0, "structure_in_HSE06": "One H lies between the sites, with 1 O at 1.01 Å. A 3-fold site of O is empty, 3.67 Å from the H.", "relaxation_energy_eV": {"HSE06": 1.23, "DD-r²SCAN": 1.31, "HISS": 1.37, "r²SCAN": 1.13}, "phonon_energy_meV": {"HSE06": 25, "DD-r²SCAN": 26, "HISS": 26, "r²SCAN": 25}, "Huang_Rhys_factor": {"HSE06": 41.0, "DD-r²SCAN": 43.0, "HISS": 45.0, "r²SCAN": 37.0}}], "electron_capture": {"reaction": "v_O–H_i(+2) + e⁻ → v_O–H_i(+1)", "centre": "attractive", "energy_released_eV": {"HSE06": 2.04, "DD-r²SCAN": 2.52, "HISS": 2.44, "r²SCAN": 1.72}, "barrier_rests_on_an_extended_curve_in": "DD-r²SCAN", "Marcus's_barrier_eV": {"HSE06": 0.12, "DD-r²SCAN": 0.25, "HISS": 0.18, "r²SCAN": 0.07}, "emitted_light_eV": {"HSE06": 0.8, "DD-r²SCAN": 1.22, "HISS": 1.06, "r²SCAN": 0.6}, "its_width_at_0_K_eV": {"HSE06": 0.48, "DD-r²SCAN": 0.5, "HISS": 0.51, "r²SCAN": 0.46}, "absorbed_light_that_frees_the_carrier_eV": {"HSE06": 3.34, "DD-r²SCAN": 3.92, "HISS": 3.9, "r²SCAN": 2.9}, "doubts_on_the_cross_section": "A value over 1.6e-13 cm² passes what s-wave scattering allows at 300 K, so it only shows that the capture is very fast.", "direct_multiphonon_cross_section_at_300_K_cm²": {"HSE06": 4.5e-14, "DD-r²SCAN": 4.2e-16, "HISS": 4.3e-15, "r²SCAN": 2.5e-13}, "its_range_among_the_hybrids_in_decades": 2.0, "in_HSE06": {"coupling_eV_per_u½Å": 0.12, "coupling_taken_at": "v_O–H_i(+1)", "Sommerfeld_factor_at_300_K": 15.0, "coefficient_at_300_K_cm³_per_s": 1e-06, "cross_section_cm²": {"150 K": 3.1e-14, "450 K": 7.3e-14}, "its_activation_energy_near_300_K_eV": 0.03}}, "hole_capture": {"reaction": "v_O–H_i(+1) + h⁺ → v_O–H_i(+2)", "centre": "repulsive", "energy_released_eV": {"HSE06": 2.17, "DD-r²SCAN": 3.02, "HISS": 2.95, "r²SCAN": 1.3}, "barrier_rests_on_an_extended_curve_in": "r²SCAN", "barrier_on_the_curves_eV": {"r²SCAN": 0.0}, "Marcus's_barrier_eV": {"HSE06": 0.16, "DD-r²SCAN": 0.51, "HISS": 0.42, "r²SCAN": 0.0}, "emitted_light_eV": {"HSE06": 0.86, "DD-r²SCAN": 1.62, "HISS": 1.49, "r²SCAN": 0.12}, "its_width_at_0_K_eV": {"HSE06": 0.51, "DD-r²SCAN": 0.53, "HISS": 0.54}, "absorbed_light_that_frees_the_carrier_eV": {"HSE06": 3.4, "DD-r²SCAN": 4.33, "HISS": 4.33, "r²SCAN": 2.43}, "doubts_on_the_cross_section": "A point charge overstates the repulsion of so heavy or weakly screened a carrier.", "direct_multiphonon_cross_section_at_300_K_cm²": {"HSE06": 2.5e-22, "DD-r²SCAN": "under 1e-24", "HISS": "under 1e-24", "r²SCAN": 1.6e-20}, "in_HSE06": {"coupling_eV_per_u½Å": 0.0045, "coupling_taken_at": "v_O–H_i(+2)", "Sommerfeld_factor_at_300_K": 1.4e-05, "coefficient_at_300_K_cm³_per_s": 1.5e-15, "cross_section_cm²": {"150 K": 2.6e-24, "450 K": 3e-21}, "its_activation_energy_near_300_K_eV": 0.17}}, "agreement_between_methods": {"the_level_lies": {"in the gap's upper half": "HSE06, DD-r²SCAN and HISS", "in the gap's lower half": "r²SCAN"}, "the_lower_barrier_on_the_curves_is": {"neither, within 0.05 eV or both too high": "HSE06", "the electron's": "DD-r²SCAN and HISS", "the hole's": "r²SCAN"}, "the_electron's_capture_is": {"inverted": "HSE06, DD-r²SCAN, HISS and r²SCAN"}, "the_hole's_capture_is": {"inverted": "HSE06, DD-r²SCAN, HISS and r²SCAN"}, "range_of_λ_among_the_hybrids_as_percent_of_its_mean": 11}, "atoms_in_HSE06": {"orbital_that_takes_the_carrier": "By Löwdin's projections at x = 0.5 and one k-point, which can make like atoms differ, it has 44% on Ga1 (mostly s), 7% on Ga2 (mostly p), 7% on O4 (mostly p) and 6% on Ga3 (mostly p), and 4% on the half of the atoms that is furthest from the defect.", "bonds_and_near_distances_that_change_most_Å_from_+2_to_+1": ["Ga1–Ga2 3.506 → 3.069", "Ga3–Ga1 3.434 → 3.016", "Ga3–Ga2 3.351 → 3.169", "Ga1–O1 1.960 → 2.100", "Ga1–O3 1.861 → 1.998", "O6–Ga2 1.912 → 2.011", "O2–H1 1.425 → 1.518", "O4–Ga1 1.834 → 1.920", "Ga3–O5 1.911 → 1.992"], "shortest_distances_between_a_vacancy's_neighbours_Å": ["Ga–Ga 3.43 → 3.02 (3.30 in the perfect crystal)", "Ga–Ga 3.35 → 3.17 (3.04 in the perfect crystal)", "Ga–Ga 3.51 → 3.07 (3.30 in the perfect crystal)"], "columns": "atom | place at x = 0, in Å from the defect's middle | move to x = 1, in Å | moments at x = 0 and 1, in μB | Bader charges likewise", "nearest_atoms": ["H1 | -0.58 0.76 -1.62 | 0.00 -0.08 0.08 | 0.00 0.00 | 0.64 0.64", "O1 | -0.77 0.76 -0.59 | -0.03 -0.01 0.03 | 0.04 0.00 | -1.33 -1.33", "O2 | -0.34 0.76 -3.03 | 0.00 -0.01 -0.02 | 0.00 0.00 | -1.34 -1.34", "Ga1 | 0.26 -0.82 -0.07 | 0.06 -0.01 0.31 | 0.47 0.00 | 1.39 0.96", "Ga2 | 0.18 0.91 2.98 | 0.04 -0.10 -0.14 | 0.06 0.00 | 1.98 1.91", "Ga3 | 0.17 -2.44 2.95 | 0.03 0.08 -0.12 | 0.06 0.00 | 1.98 1.92", "Ga4 | 0.21 2.35 -0.10 | -0.03 -0.01 -0.02 | 0.01 0.00 | 1.98 1.98", "Ga5 | -2.90 0.77 -0.76 | 0.02 0.00 0.01 | 0.00 0.00 | 2.04 2.04", "Ga6 | -1.31 -0.78 -3.47 | 0.00 -0.01 -0.01 | 0.00 0.00 | 1.98 1.98", "O3 | 1.47 -0.75 -1.49 | -0.02 0.00 0.08 | 0.04 0.00 | -1.33 -1.34", "O4 | -0.83 -2.25 -0.41 | 0.00 0.03 0.00 | 0.08 0.00 | -1.31 -1.33", "O5 | 0.06 -3.83 4.25 | 0.00 0.04 -0.05 | 0.00 0.00 | -1.35 -1.35", "O6 | 0.06 2.33 4.26 | 0.01 -0.04 -0.06 | 0.00 0.00 | -1.35 -1.35"]}, "curves_in_HSE06": {"columns": "x | Q in u½Å | the cell's energy in eV above its own minimum, of v_O–H_i(+2) | of v_O–H_i(+1). Brackets mark a point that the curve leaves out, as one charge's electrons are changing their state there or before it, and a dash one that wasn't obtained.", "points": ["-1.67 | -6.19 | 2.524 | (4.546)", "-1.19 | -4.43 | 1.380 | (3.439)", "-0.77 | -2.86 | 0.594 | (2.495)", "-0.37 | -1.38 | 0.139 | 1.639", "0.00 | 0.00 | 0.000 | 0.936", "0.25 | 0.93 | 0.064 | 0.547", "0.50 | 1.85 | 0.254 | 0.251", "0.75 | 2.78 | 0.571 | 0.065", "1.00 | 3.71 | 1.010 | 0.000", "1.37 | 5.08 | 1.870 | 0.151", "1.73 | 6.42 | (2.904) | 0.615", "2.09 | 7.74 | (3.894) | 1.418", "2.45 | 9.08 | – | 2.626"]}, "host_crystal": {"primitive_cell_Å": ["0.0000 3.0398 0.0000", "-1.3888 0.0000 5.6410", "6.1283 -1.5199 0.0022"], "supercell_matrix": [[-2, -2, -1], [-4, 1, 0], [1, -1, -2]], "nearest_image_Å": 12.6, "means_over_directions_in_r²SCAN": {"optical_permittivity": 3.78, "static_permittivity": 11.0, "mean_longitudinal_optical_phonon_meV": 80}, "masses_of_one_band_and_valley_in_HSE06": {"electron": {"density_of_states": 0.27, "harmonic_mean": 0.27}, "hole": {"density_of_states": 3.7, "harmonic_mean": 3.6}}}, "notes_on_the_results": {"notes_with_values_in_HSE06_unless_they_name_another_method": ["v_O–H_i(+2) is never the lowest charge (a negative U), by at least 0.77 eV: +3 and +1 are equal at 2.27 eV from the valence band's edge, though their lowest states and its own aren't all on one kind of site.", "This v_O–H_i(+1) lies 0.67 eV above the lowest that was found at that charge, and so is metastable. The level between the two charges' lowest states is at 1.50 eV from the valence band's edge.", "In the search for starts this pair at +2 lay above its separated parts at every Fermi level, so there it isn't bound, and would last only while they can't move."]}, "run_times": ["HSE06 relaxation and search for lower electronic states in our DFT code, 4 runs (170 atoms): 23 to 42 s each on one H200.", "HSE06 in our DFT code: both charges' relaxations, the points of both curves, and the searches for lower electronic states (170 atoms): 196 s on one H200.", "HSE06 relaxation of the perfect supercell, and band edges in the primitive cell, in our DFT code (170 atoms): 19 s on one H200.", "HSE06 electron–phonon couplings with the band edges in our DFT code (170 atoms): 145 s on one H200.", "DD-r²SCAN in our DFT code: both charges' relaxations, the points of both curves, and the searches for lower electronic states (170 atoms): 221 s on one H200.", "DD-r²SCAN relaxation of the perfect supercell, and band edges in the primitive cell, in our DFT code (170 atoms): 17 s on one H200.", "HISS in our DFT code: both charges' relaxations, the points of both curves, and the searches for lower electronic states (170 atoms): 264 s on one H200.", "HISS relaxation of the perfect supercell, and band edges in the primitive cell, in our DFT code (170 atoms): 51 s on one H200.", "r²SCAN in our DFT code: both charges' relaxations, the points of both curves, and the searches for lower electronic states (170 atoms): 535 s on 32 vCPUs (AMD EPYC).", "r²SCAN relaxation of the perfect supercell, and band edges in the primitive cell, in our DFT code (170 atoms): 20 s on 32 vCPUs (AMD EPYC)."]}